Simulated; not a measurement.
{"formula": "Ga4AlSb5", "space_group": "R3m", "property": "dielectric response", "method": {"name": "r²SCAN perturbation theory for the field, and r²SCAN+rVV10 finite displacements for the vibrations, at 0 K", "program": "dft", "known_error": "In our tests against measurements, in r²SCAN, electronic permittivities of main-group and closed-shell compounds were typically 4% too high (65 crystals), and static ones under 20 were 4% off (85, mostly measured at room temperature)."}, "notes": ["In our tests on crystals that have gaps under 1.5 eV and no Pb or Bi, the electronic permittivity was up to 40% off.", "The indices and the reflectance, at normal incidence, hold well below the gap and above the vibrations, and the polarisability is by Clausius and Mossotti's relation. A single permittivity is a mean over directions, and the single index and the reflectance follow from the mean electronic permittivity. The principal indices are listed lowest first, and the birefringence is their spread.", "Tensors have x along a and y in the plane of a and b, and a Born tensor is that of the atom at its site's listed position, with a row for each direction of the field. An element's sites are numbered in the structure's order.", "The listed frequencies are harmonic, at Γ and transverse, with each degenerate set given once. Stability away from Γ wasn't calculated.", "The static permittivity is for a cell that keeps its shape, so it leaves out any part from a piezoelectric strain.", "The values leave out spin–orbit coupling.", "The remaining notes are on the crystal's structure and ground state.", "Without spin–orbit coupling, a narrow gap in r²SCAN+rVV10 of a compound of Sb, Te, Hg or Tl can be too wide as well as too narrow.", "With spin–orbit coupling a gap in r²SCAN+rVV10 is usually too narrow, so it needn't be nearer the real one than the gap without."], "caution": "Some of these results are doubtful; see the notes after them.", "values": {"static_permittivity": 15.2, "electronic_permittivity": 14.0, "ionic_permittivity": 1.16, "refractive_index": 3.74, "principal_refractive_indices": [3.72, 3.755, 3.755], "birefringence": 0.035, "reflectance_below_the_gap": 0.334, "electronic_polarisability_Å3_per_formula_unit": 55.5, "static_permittivity_tensor": [[15.3, 0, 0], [0, 15.3, 0], [0, 0, 15.0]], "electronic_permittivity_tensor": [[14.1, 0, 0], [0, 14.1, 0], [0, 0, 13.8]], "born_charges_e": [{"site": "Ga1", "mean": 1.68, "tensor": [[1.72, 0, 0], [0, 1.72, 0], [0, 0, 1.6]]}, {"site": "Ga2", "mean": 1.74, "tensor": [[1.73, 0, 0], [0, 1.73, 0], [0, 0, 1.77]]}, {"site": "Ga3", "mean": 1.82, "tensor": [[1.81, 0, 0], [0, 1.81, 0], [0, 0, 1.82]]}, {"site": "Ga4", "mean": 1.66, "tensor": [[1.69, 0, 0], [0, 1.69, 0], [0, 0, 1.6]]}, {"site": "Al", "mean": 1.77, "tensor": [[1.68, 0, 0], [0, 1.68, 0], [0, 0, 1.96]]}, {"site": "Sb1", "mean": -1.69, "tensor": [[-1.74, 0, 0], [0, -1.74, 0], [0, 0, -1.59]]}, {"site": "Sb2", "mean": -1.64, "tensor": [[-1.65, 0, 0], [0, -1.65, 0], [0, 0, -1.61]]}, {"site": "Sb3", "mean": -1.9, "tensor": [[-1.81, 0, 0], [0, -1.81, 0], [0, 0, -2.09]]}, {"site": "Sb4", "mean": -1.65, "tensor": [[-1.69, 0, 0], [0, -1.69, 0], [0, 0, -1.58]]}, {"site": "Sb5", "mean": -1.78, "tensor": [[-1.73, 0, 0], [0, -1.73, 0], [0, 0, -1.87]]}], "infrared_active_frequencies_cm-1": [34, 37, 44, 47, 82, 87, 143, 148, 208, 216, 217, 218, 220, 224, 227, 228, 319, 329], "permittivity_that_each_adds": [0.0, 0.01, 0.0, 0.01, 0.0, 0.0, 0.0, 0.0, 0.0, 0.07, 0.04, 0.01, 0.0, 0.54, 0.2, 0.02, 0.16, 0.09], "other_optical_frequencies_cm-1": [], "highest_polar_longitudinal_frequency_cm-1": 332}, "structure": {"cell": {"a": 4.325, "c": 52.961}, "sites": [["Ga", "3a", 0, 0, 0], ["Ga", "3a", 0, 0, 0.2004], ["Ga", "3a", 0, 0, 0.3998], ["Ga", "3a", 0, 0, 0.6002], ["Al", "3a", 0, 0, 0.8], ["Sb", "3a", 0, 0, 0.0499], ["Sb", "3a", 0, 0, 0.2503], ["Sb", "3a", 0, 0, 0.4498], ["Sb", "3a", 0, 0, 0.6501], ["Sb", "3a", 0, 0, 0.8504]], "relaxed_in": "r²SCAN+rVV10", "starting_structure": "a guess, made by putting other elements into another crystal's structure, and relaxing or resizing it with learned potentials"}, "ground_state": {"method": "r²SCAN+rVV10", "program": "dft", "energy_above_hull_meV_per_atom": 1, "magnetic_order": "none"}, "notes_on_the_results": {"notes": ["The least direct gap is only 0.61 eV in r²SCAN, whose gaps are usually too narrow, so the electronic permittivity and the figures that follow from it may be too large. In our tests r²SCAN's ε∞ was 7% above measurement in GaAs, but 29% in Cu₂O, whose band edge has d states.", "Of the 1.16 that the ions add to the mean permittivity, 0.54 comes from the vibration at 224 cm⁻¹ (kinetic energy 63% Ga and 37% Sb), 0.20 from that at 227 cm⁻¹ (65% Ga and 35% Sb) and 0.16 from that at 319 cm⁻¹ (82% Al and 18% Sb). The polar vibrations' mean frequency, weighted by what each adds and taken over inverse squares, is 238 cm⁻¹. That leaves out those under 216 cm⁻¹, which together add only 0.03.", "The lowest optical vibration's kinetic energy is 63% Sb and 37% Ga, and the highest one's 89% Al and 10% Sb."]}, "run_times": {"this_property": ["r²SCAN+rVV10 finite-difference Γ-point phonons with their ground state (10 atoms, 169 k-points): 2.5 min on 16 vCPUs (Intel Xeon).", "r²SCAN DFPT permittivity and Born charges with their ground state (10 atoms, 169 k-points, 169-point k-mesh for the density and further k-points of its own for the field's response): 2.5 min on 16 vCPUs (AMD EPYC).", "Together these used 80 vCPU-minutes."]}}